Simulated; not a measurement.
{"formula": "Sc2In4O9", "space_group": "P-3c1", "property": "point defect", "of": {"defect": "Sc on In's site", "site": ["In", "4d", "1/3", "2/3", 0.3096]}, "method": {"name": "HSE06 supercell at one k-point, with the atoms held where r²SCAN left them after a search in PBEsol, and corrected for its size", "program": "VASP 6.6.1, with our DFT code for the band gap and the permittivities, and pydefect 0.10.1 for the correction", "known_error": "This sort of defect wasn't checked systematically, but donors' levels deeper than 0.1 eV were 0.3 eV from measured ones on average, and anion vacancies' 0.5 eV."}, "notes": ["An electron that might trap itself beside it wasn't sought.", "The remaining notes are on the crystal's structure and ground state.", "The gap in r²SCAN is typically 20 to 30% too narrow, by our tests."], "caution": "Some of these results are doubtful; see the notes after them.", "structure": {"cell": {"a": 5.441, "c": 14.524}, "sites": [["Sc", "4c", 0, 0, 0.1448], ["In", "4d", "1/3", "2/3", 0.0233], ["In", "4d", "1/3", "2/3", 0.3096], ["O", "6f", 0.2903, 0, 0.25], ["O", "12g", 0.0359, 0.3604, 0.9161]], "relaxed_in": "r²SCAN", "starting_structure": "a calculated one from the Alexandria database"}, "values": {"stable_charges": null, "transition_levels": null}, "ground_state": {"method": "r²SCAN", "program": "our DFT code", "energy_above_hull_meV_per_atom": 41, "magnetic_order": "none"}, "notes_on_the_results": {"notes": ["Charges from +2 to −2 were calculated, in a supercell of 120 atoms whose images lie 10.9 Å apart. There, at one mean-value k-point, away from Γ, VASP relaxed 17 defect structures with PBEsol, and then, with r²SCAN, the best at each charge that the defect held. A relaxation stops, often at its first step in the second functional, once it is predicted to gain under 4 meV more in the first or 8 meV in the second, and that gain is counted. One that runs out of steps may have up to 50 meV left. The size correction (after Kumagai and Oba) uses a static permittivity of 13.3 to 15.8 by axis. Of two sites it is on the one that is lowest at a charge of 0, by 0.21 eV in PBEsol. Its other charges were started only there, and on another site its levels may differ.", "VASP then ran HSE06 on two of the defect's structures and on the perfect cell, with the atoms held. Those are the states that were stable in r²SCAN or might become so, with any other spin that lay lowest in PBEsol but that neither of the two could hold, and the hybrid hasn't tested any other charge. The valence-band top is the perfect cell's highest level, moved by r²SCAN's step from its k-point to the true top, and the gap of 4.0 eV is HSE06's by our DFT code.", "Its levels in HSE06 aren't settled, since the study in r²SCAN, with self-interaction taken out, traps a hole on it, and the hybrid binds it less than that study does, and by under 0.6 eV if at all, on a structure from that study.", "Counting from the valence-band top, the study from r²SCAN's energies, in the same gap, has (+1/0) at 0.33 eV. That study's energy at a charge of +1 isn't plain r²SCAN's, whose self-interaction tends to spread a carrier. The trapped hole's energy is taken from its orbital, as calculated in the same structure without that carrier. Not all of that study's levels are settled.", "These further numbers aren't settled. By HSE06's own states, at +1 and 0, (+1/0) lies 0.04 eV above the valence-band top."]}, "run_times": {"this_property": ["Our DFT code, r²SCAN single point (30 atoms, 36 k-points): 14 s on 4 vCPUs (Intel Xeon).", "Our DFT code, HSE06 single point with band energies (30 atoms, 36 k-points, bands at 2 k-points): 3.5 min on 16 vCPUs (Intel Xeon).", "Our DFT code, r²SCAN single point with band energies (30 atoms, 54 k-points, bands at 4 k-points): 11 s on 4 vCPUs (Intel Xeon 6975P-C).", "Our DFT code, r²SCAN DFPT Γ-point phonons, permittivity and Born charges with their ground state (30 atoms, 36 k-points, further k-points of its own for the field's response): 2.0 min on 16 vCPUs (Intel Xeon).", "pydefect, finite-size charge corrections, 19 runs: 2 to 7 s each on 4 vCPUs (AMD EPYC), summing to 53 s.", "Its runs, timed or not, include those on the perfect crystal, and the semilocal search for the defect's structures."]}}